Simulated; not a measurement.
{"formula": "BAs", "space_group": "F-43m", "property": "the optical frequencies, with the atoms that move in each", "method": {"name": "lattice dynamics at Γ, starting from the crystal as relaxed in PBE0", "program": "our DFT code", "run_in": "PBE0", "as_run": ["Our DFT code calculated the vibrations at Γ by perturbation theory in PBE0, for the relaxed crystal."], "in_general": "The harmonic frequencies at the zone centre of the primitive cell are calculated in the ground state's own method and magnetic order, for a metal or an insulator. They leave out the longitudinal shift, anharmonicity and the rest of the zone, so they can't show that a crystal is stable. Against 15 or more crystals' measurements, r²SCAN's and HSE06's highest frequency was typically 2 or 3% off, more if soft. Our DFT code gives the force constants, or VASP the forces on displaced atoms, from which our own scripts take them. The scripts impose the crystal's symmetry and the acoustic sum rule, and find the modes."}, "notes": ["Our DFT code calculated the vibrations at Γ by perturbation theory in PBE0, for the relaxed crystal."], "values": {"lowest_optical_vibration_at_Γ_in_cm⁻¹": 721, "highest_vibration_at_Γ_without_the_longitudinal_shift_in_cm⁻¹": 721}, "structure": {"cell": {"a": 4.771}, "sites": [["B", "4a", 0, 0, 0], ["As", "4c", 0.25, 0.25, 0.25]], "relaxed_in": "PBE0", "starting_structure": "a measured one from the Crystallography Open Database"}, "notes_on_the_results": {"notes": ["Optical vibrations at Γ in cm⁻¹: 721 (×3). Its kinetic energy is 87% B and 13% As. In a polar crystal these are the transverse frequencies.", "Each element's frequency in cm⁻¹, if one of its atoms moved in every primitive cell, all in step, with the other atoms held, as a root mean square over sites and directions: B 674 and As 256. That leaves out the forces between an atom and its own copies, the nearest 3.4 Å away, so an atom that moved alone could be far faster. The root mean square of all the frequencies at Γ, with the three acoustic ones as zero, is 510 cm⁻¹."]}, "run_times": {"this_calculation": ["Our DFT code, PBE0 DFPT Γ-point phonons with their ground state (2 atoms, 7×7×7 k-mesh): 61 s on 16 vCPUs (Intel Xeon)."]}}